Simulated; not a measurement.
{"formula": "Ti4VIr5", "space_group": "Pmmm", "property": "electric field gradients and quadrupole couplings", "method": {"name": "r²SCAN", "program": "dft", "known_error": "These runs use the DFT code's usual PAW data, as the ground state did."}, "notes": ["The gradients are for atoms at rest. Vzz is the tensor's principal value of largest size. A coupling is the size of eQVzz/h, for the isotope's tabulated quadrupole moment Q (Stone, IAEA, INDC(NDS)-0833, 2021). A site's number counts its element's sites in the structure's order.", "Spin–orbit coupling is left out, which can move the gradients at and beside Ir. In our tests it moved some heavy elements' by next to nothing, and Bi's in Bi₂Se₃ by over half.", "The gradients are those of the magnetic state, whose order, uneven filling of the orbitals or slight distortion can give a site a gradient or an asymmetry that the structure's symmetry forbids. Where it makes a site's atoms differ, the largest is given. An NQR line leaves out the hyperfine field of that order, which would split it.", "The remaining notes are on the crystal's structure and ground state.", "r²SCAN can give a metal moments that are too large, or that the real one lacks, and can choose the wrong order."], "caution": "Some of these results are doubtful; see the notes after them.", "structure": {"cell": {"a": 2.899, "b": 5.9, "c": 17.086}, "sites": [["Ti", "4u", 0, 0.2288, 0.1974], ["Ti", "4u", 0, 0.2601, 0.3984], ["V", "2m", 0, 0.2848, 0], ["Ir", "1d", 0.5, 0, 0.5], ["Ir", "1h", 0.5, 0.5, 0.5], ["Ir", "2s", 0.5, 0, 0.0846], ["Ir", "2s", 0.5, 0, 0.308], ["Ir", "2t", 0.5, 0.5, 0.1083], ["Ir", "2t", 0.5, 0.5, 0.2901]], "relaxed_in": "r²SCAN", "starting_structure": "a guess, made by putting other elements into a known structure and scaling its cell"}, "values": {"sites": {"Ti1": {"Vzz_1e21_V_per_m2": 0.57, "asymmetry": 0.06, "isotope": "49Ti", "quadrupole_coupling_size_MHz": 3.42, "highest_NQR_line_MHz": 0.733}, "Ti2": {"Vzz_1e21_V_per_m2": 0.61, "asymmetry": 0.5, "isotope": "49Ti", "quadrupole_coupling_size_MHz": 3.67, "highest_NQR_line_MHz": 0.766}, "V": {"Vzz_1e21_V_per_m2": -1.19, "asymmetry": 0.97, "isotope": "51V", "quadrupole_coupling_size_MHz": 1.49, "highest_NQR_line_MHz": 0.287}, "Ir1": {"Vzz_1e21_V_per_m2": 11.6, "asymmetry": 0.83, "Vzz_axis": "along c", "isotope": "191Ir", "quadrupole_coupling_size_MHz": 229, "highest_NQR_line_MHz": 127}, "Ir2": {"Vzz_1e21_V_per_m2": 5.37, "asymmetry": 0.93, "Vzz_axis": "along c", "isotope": "191Ir", "quadrupole_coupling_size_MHz": 106, "highest_NQR_line_MHz": 60.1}, "Ir3": {"Vzz_1e21_V_per_m2": -14.3, "asymmetry": 0.61, "Vzz_axis": "along c (towards a neighbouring Ir)", "isotope": "191Ir", "quadrupole_coupling_size_MHz": 282, "highest_NQR_line_MHz": 150}, "Ir4": {"Vzz_1e21_V_per_m2": -5.2, "asymmetry": 0.59, "Vzz_axis": "along a (towards a neighbouring Ir)", "isotope": "191Ir", "quadrupole_coupling_size_MHz": 103, "highest_NQR_line_MHz": 54.3}, "Ir5": {"Vzz_1e21_V_per_m2": -7.08, "asymmetry": 0.36, "Vzz_axis": "along c", "isotope": "191Ir", "quadrupole_coupling_size_MHz": 140, "highest_NQR_line_MHz": 71.3}, "Ir6": {"Vzz_1e21_V_per_m2": -5.5, "asymmetry": 0.46, "Vzz_axis": "along a (towards a neighbouring Ir)", "isotope": "191Ir", "quadrupole_coupling_size_MHz": 108, "highest_NQR_line_MHz": 56.1}}}, "ground_state": {"method": "r²SCAN", "program": "dft", "energy_above_hull_meV_per_atom": 46, "magnetic_order": "ferromagnetic", "kind_of_order_is_decided_in_this_method": false}, "notes_on_the_results": {"notes": ["At Ir1, a coarser mesh of k-points changes the gradient by 7%.", "At Ir2, a coarser mesh of k-points changes the gradient by 8%.", "At Ir6, a coarser mesh of k-points changes the gradient by 9%.", "By Löwdin's projections in the DFT code, Ir1's d orbitals hold 7.98 electrons, and dxy + dx²−y² − (dxz + dyz)/2 − dz² is +0.01, with z along the axis of Vzz; Ir3's d orbitals hold 7.96 electrons, and dxy + dx²−y² − (dxz + dyz)/2 − dz² is −0.09, with z along the axis of Vzz; Ir5's d orbitals hold 7.96 electrons, and dxy + dx²−y² − (dxz + dyz)/2 − dz² is −0.05, with z along the axis of Vzz. These counts move charge from anions to cations, so they compare only between sites with like neighbours, and to about 0.03 electron. A positive imbalance makes Vzz more positive, but uneven p orbitals, which aren't counted, often outweigh it.", "The gradient at Ir1, Ir2, Ir3, Ir4, Ir5 and Ir6 is less sure than the known error says.", "At Ti1, Ti2 and V, a coarser mesh of k-points may change the gradient by up to a quarter, or by 0.04 × 10²¹ V/m² where it is small.", "Where the asymmetry is near 1, Vzz's sign and axis say little.", "The remaining notes are on the crystal's structure and ground state.", "The crystal's relaxation began in space group P4/mmm with 10 atoms in the primitive cell, and didn't keep that symmetry.", "The magnetic order is undecided, since the lowest states are too close to rank with confidence."]}, "run_times": {"this_property": ["r²SCAN single point with electric field gradients (40 atoms, 208 k-points, spin-polarised): 5.2 min on 16 vCPUs (Intel Xeon).", "r²SCAN single point with electric field gradients on a coarser k-mesh as a check (40 atoms, 96 k-points, spin-polarised): 4.3 min on 16 vCPUs (Intel Xeon).", "r²SCAN single point (40 atoms, 144 k-points, spin-polarised): 6.4 min on 16 vCPUs (AMD EPYC).", "Together these used 4.2 vCPU-hours."]}}